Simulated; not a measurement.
{"formula": "Nd4V5Si4O22", "space_group": "P-1", "property": "orbital make-up of the electronic states", "method": {"name": "r²SCAN+U (U = 1 eV on V), with Löwdin's projections of the states", "program": "our DFT code", "known_error": "In our tests on eleven compounds of Cr to Ni, VASP's U, which acts on other orbitals than our DFT code's, gave the d states 1 to 9 points more of the valence edge, in one made the lowest empty state another band's, and moved the d states' centre up by up to 0.4 eV and the anion's p down by up to 0.6 in the five where those were compared, while another choice of orbitals often changes a share by 10 to 60% of itself."}, "notes": ["Our DFT code projects the states on free atoms' orbitals, made orthogonal by Löwdin's method, and our own script averages over energy, so counts and shares are approximate.", "A shell's centre is the mean energy of the middle 80% of its filled states, over all its element's atoms, and its marks are the means around their 10% and 90% points. Its count includes its share of the bonds, so a formally empty shell has one too.", "What a shell has below the lowest energy that is counted, as in the 2s bands of N, O and F, is left out, so its count can be short.", "Energies are from the valence-band top, and states are counted down to −12 eV. A shell may have gaps between its marks, so its centre is a mean and needn't be a level. Weight in a distant band can pull a mark far out, and the centre too.", "The U lowers the filled states of the shell that it acts on and raises the empty ones, so these figures depend on its size.", "The shares of the highest filled and the lowest empty state are means over any states that are degenerate with them. Those within 0.3 eV can differ, since a flatter band nearby can outweigh that state.", "The rest of the states lies in shells that aren't named, such as most elements' outer s, or in no orbital, as between the atoms. Most metals' empty p shells aren't projected on, so their neighbours' counts and shares take in part of that weight.", "The d shell of Nd is wide enough to take in part of the neighbours' states, so its weight in the filled states can be too high.", "The remaining notes are on the crystal's structure and ground state.", "Nd is calculated as trivalent, with its 4f electrons held in the core, so their moment and levels are left out. Its PAW file is pslibrary's, regenerated with an added f projector that was set by agreement with VASP.", "In our tests on oxides, the gap in r²SCAN with a U missed measured ones by 0.5 eV on average, and was about as often too wide as too narrow.", "r²SCAN+U can choose the wrong magnetic order, or give one to a crystal that really has none.", "With a U, an order of the d orbitals can distort a crystal far more than it really does."], "caution": "The crystal's structure or ground state is in some doubt; see the notes after the results.", "structure": {"cell": {"a": 5.614, "b": 7.236, "c": 11.041, "alpha": 80.16, "beta": 89.72, "gamma": 67.55}, "sites": [["Nd", "2i", 0.1332, 0.7125, 0.2568], ["Nd", "2i", 0.4152, 0.145, 0.251], ["V", "1a", 0, 0, 0], ["V", "1b", 0, 0, 0.5], ["V", "1c", 0, 0.5, 0], ["V", "1d", 0.5, 0, 0], ["V", "1e", 0.5, 0.5, 0], ["Si", "2i", 0.2011, 0.5921, 0.7293], ["Si", "2i", 0.3669, 0.2754, 0.5428], ["O", "2i", 0.0137, 0.4511, 0.1835], ["O", "2i", 0.0624, 0.8229, 0.6604], ["O", "2i", 0.1503, 0.7001, 0.0143], ["O", "2i", 0.2165, 0.1209, 0.5835], ["O", "2i", 0.2383, 0.0448, 0.868], ["O", "2i", 0.2466, 0.4367, 0.6348], ["O", "2i", 0.2723, 0.9557, 0.1297], ["O", "2i", 0.3233, 0.3747, 0.4009], ["O", "2i", 0.3298, 0.8441, 0.408], ["O", "2i", 0.3607, 0.2863, 0.0221], ["O", "2i", 0.4649, 0.548, 0.8079]], "relaxed_in": "r²SCAN+U (U = 1 eV on V)", "starting_structure": "a measured one from the Crystallography Open Database"}, "values": {"filled_shells": {"Nd 5d": {"electrons_per_atom": 1.1, "centre_eV": -5.22, "lower_mark_eV": -7.3, "upper_mark_eV": -3.3}, "V 3d": {"electrons_per_atom": 3.1, "centre_eV": -3.03, "lower_mark_eV": -6.3, "upper_mark_eV": -0.3}, "Si 3p": {"electrons_per_atom": 0.9, "centre_eV": -6.87, "lower_mark_eV": -9.1, "upper_mark_eV": -4.6}, "O 2p": {"electrons_per_atom": 5.0, "centre_eV": -4.89, "lower_mark_eV": -7.4, "upper_mark_eV": -3.1}}, "shares_within_0.3_eV_of_the_valence_band_top_percent": {"V 3d": 75, "O 2p": 22, "Nd 5d": 1, "the rest": 2}, "shares_within_0.3_eV_of_the_conduction_band_bottom_percent": {"V 3d": 77, "O 2p": 20, "Nd 5d": 1, "the rest": 2}, "shares_of_the_highest_filled_state_percent": {"V 3d": 71, "O 2p": 26, "Nd 5d": 1, "the rest": 2}, "shares_of_the_lowest_empty_state_percent": {"V 3d": 73, "O 2p": 24, "Nd 5d": 1, "the rest": 2}, "other_spins_edge_below_the_valence_band_top_eV": 2.35, "other_spins_edge_above_the_conduction_band_bottom_eV": 0.75, "top_and_bottom_have_opposite_spins": false}, "ground_state": {"method": "r²SCAN+U", "program": "our DFT code", "energy_above_hull_meV_per_atom": 0, "magnetic_order_without_4f_moments": "ferromagnetic", "kind_of_order_is_decided_in_this_method": false}, "notes_on_the_results": {"notes": ["The remaining notes are on the crystal's structure and ground state.", "The crystal's relaxation began in space group C2/m with 35 atoms in the primitive cell, and didn't keep that symmetry.", "The magnetic order is undecided, since the lowest states are too close to rank with confidence.", "The electrons with a U may settle in several states, and this is the lowest that a search found in this cell."]}, "run_times": {"this_property": ["Our DFT code, r²SCAN+U single point with density of states (70 atoms, 45 k-points, 240-point k-mesh for the density of states, spin-polarised): 50 min on 16 vCPUs (AMD EPYC)."]}}